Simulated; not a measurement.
{"formula": "Pd4PtZn3", "space_group": "Pmmm", "property": "optical response and colour of a metal", "method": {"name": "r²SCAN", "program": "dft", "known_error": "In our tests on 21 metals, its reflectance near 633 nm missed the measured one by 4 percentage points in the median, but by 19 to 28 in copper, TiN and AuAl₂, and in an earlier test by 38 in VN."}, "notes": ["The spectrum is that of independent particles, without local fields or spin–orbit coupling. The free electrons' damping isn't calculated, but taken as 0.1 eV. The transitions between bands are smeared by 0.1 eV, and their lifetimes, which would smooth peaks and dips, are left out.", "A reflectance is a flat surface's at normal incidence, and the colour is that of its mirror reflection in daylight. They and ε are means over polarisations. The film is free-standing and has that mean ε, and the sunlight is AM1.5G. The sphere is far smaller than the wavelength, and a value for a range is a mean over photon energy.", "The lowest plasmon is taken as the first energy at which ε₁ rises through zero with an ε₂ under 2, or under 5 if that zero is sharp."], "values": {"unscreened_plasma_energy_of_free_electrons_eV": 5.36, "least_unscreened_plasma_energy_over_polarisations_eV": 4.66, "polarisation_of_plasmon_and_onset": "along a", "lowest_plasmon_eV": null, "interband_onset_eV": null, "reflectance_percent": {"450 nm": 58, "550 nm": 61, "633 nm": 63, "650 nm": 63}, "permittivity_at_633_nm": {"ε1": -7.7, "ε2": 20}, "interband_ε2": {"0.5 eV": 82, "0.75 eV": 39, "1 eV": 29, "1.25 eV": 26, "1.5 eV": 25, "2 eV": 20, "3 eV": 10, "5 eV": 5.6}, "plasmonic_quality_−ε1/ε2_at_633_nm": 0.38, "colour_CIELAB": {"L*": 83, "a*": 0, "b*": 3, "C*": 4}, "sunlight_absorbed_by_an_opaque_piece_percent": 35, "daylight_through_a_10_nm_film_percent": 24, "width_of_hyperbolic_range_eV": 0.0, "absorption_of_a_small_sphere_in_water_um2_per_um3": {"400 to 700 nm": 18, "700 to 1350 nm": 4.8}, "mean_interband_ε2_from_800_to_2500_nm": 36}, "structure": {"cell": {"a": 3.444, "b": 4.085, "c": 8.169}, "sites": [["Pd", "1a", 0, 0, 0], ["Pd", "1c", 0, 0, 0.5], ["Pd", "2r", 0, 0.5, 0.2631], ["Pt", "1f", 0.5, 0.5, 0], ["Zn", "1h", 0.5, 0.5, 0.5], ["Zn", "2s", 0.5, 0, 0.241]], "relaxed_in": "r²SCAN", "starting_structure": "a calculated one from the Alexandria database"}, "ground_state": {"method": "r²SCAN", "program": "dft", "energy_above_hull_meV_per_atom": 53, "magnetic_order": "none"}, "notes_on_the_results": {"notes": ["The free electrons' plasma energy is 5.36 eV (6.2 along a, 5.1 along b and 4.7 along c). The plasmon is given for light polarised along a, where the crystal conducts best. That polarisation's ε₁ first rises through zero at 6.39 eV, but with an ε₂ of 3.9 that is too damped to count as a plasmon. With such a loss a zero counts only if its width is under a fifth of its energy, and this one's width is 6.27 eV. That polarisation has no plasmon up to 24 eV.", "For light polarised along a, the ε₂ of the transitions between bands is already over 1 at 0.3 eV, the lowest energy that is looked at, so no onset is given.", "At 633 nm, depending on the polarisation, it reflects 69% along a, 60% along b and 60% along c, a contrast of 9 points.", "The absorption of a small sphere of it in water has no strong, clear peak between 0.5 and 5 eV, but rises to 74 μm² per μm³ by 5 eV. The sphere's plasmon needs ε₁ near −3.5 and a small ε₂.", "From 6.39 eV to 6.93 eV, ε₁ is negative for one polarisation and positive for another, and that is the widest of several such stretches. But to count as hyperbolic it has to be larger in size than ε₂ in both, and no such range is 0.05 eV wide. Within that stretch it comes nearest at 6.77 eV, where ε is 0.19 + 3.9i along a, −0.08 + 4.1i along b and −0.22 + 4.4i along c."]}, "run_times": {"this_property": ["r²SCAN single point with independent-particle optics (8 atoms, 504 k-points, 252-point k-mesh for the optics, 125 bands, k·p interpolation between the k-points): 2.0 min on 4 vCPUs (AMD EPYC)."]}}